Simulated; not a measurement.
{"material": "A free film of polar orthorhombic (Pmn2₁) HfO2 with (100) faces, 8 layers of cations thick, at its crystal's own lattice, with 3 × (H2O taken up) on each face of the cell", "series": ["A free film of polar orthorhombic (Pmn2₁) HfO2 with (100) faces, 8 layers of cations thick, at its crystal's own lattice, with both faces ended alike. What changes is the ending.", "A free film of HfO2 with faces that come from the fluorite cube's {110}, 8 layers of cations thick, at its crystal's own lattice, with 3 × (H2O taken up) on each face of the cell. What changes is the phase and its face.", "A free film of polar orthorhombic (Pmn2₁) HfO2 with (100) faces, 8 layers of cations thick, at its crystal's own lattice, with n × (H2O taken up) on each face of the cell. What changes is the number n."], "method": "Plane-wave PAW DFT in VASP 6.6.1, with static nuclei and a 600 eV cutoff, on a neutral periodic film of Hf16O38H12 with 14 Å of vacuum and a dipole correction. It was cut from the crystal's r²SCAN+rVV10 structure (indexed on a cell of 3.406, 5.131 and 3.787 Å at 90.0°, 90.0° and 90.0°), with a face of 5.131 × 7.575 Å at 90.0°. Energies are on a 2×1 k-mesh that is shifted off Γ. Levels are on a 2×2 one with Γ, which can miss a band's edge, and so are HSE06's energies, as differences from r²SCAN+rVV10's. One-shot HSE06 is HSE06's energy and levels on r²SCAN+rVV10's orbitals, without self-consistency. There is no vibrational energy, substrate or electrode. The learned potential PET-MAD, with an electrostatic term of ours, relaxed 1087 arrangements of a face on 2 cuts of the crystal, with the inside held, and then 80 whole films. With its steps, r²SCAN+rVV10 relaxed 6 structures, and this is the lowest that keeps the phase. The others ended +0.01, +0.01, +0.08, +0.08 and +0.09 eV from it. No larger cell was searched, and no other phase unless the film fell into it. Every atom was free, with no symmetry. The other functionals' values are single points on that structure and on its crystal's. By our own marks, a film keeps its phase if at most a twentieth of its middle layers' bonds break, as few are new, and as vectors they lie within 0.35 Å of the crystal's on average. A bond that moves by over 1.2 Å counts as broken.", "known_errors": ["r²SCAN+rVV10's adsorption energies of water, with no vibrations, against 10 heats measured on oxides' powders: 39% off on average (our mark is 25%), and 10 are too large in size; the changes between them are 59% off (mark 50%), and 26 of 33 go the right way. This missed our marks.", "r²SCAN+rVV10's adsorption energies of water and ammonia, with no vibrations, against 6 from thermal desorption off single faces of TiO2 and MgO: 24% off on average (our mark is 25%), and 5 are too large in size; the changes between them are 40% off (mark 50%), and 6 of 6 go the right way. This met our marks.", "r²SCAN+rVV10's surface energies with water, against 7 measured on powders: 62% off on average (our mark is 25%), and 0 are too large in size; the changes between them are 92% off (mark 50%), and 13 of 17 go the right way. This missed our marks.", "The crystals' ionisation energies in HSE06, one-shot or self-consistent, against 9 from photoemission on oxides and GaN: 7% off on average (our mark is 10%), and 3 are too large in size; the changes between them are 71% off (mark 50%), and 24 of 27 go the right way. This missed our marks.", "A search with twice the effort, from another seed, found a lower form, by over 0.02 J/m², in 3 of 34 films with an ending or moved ions that keep their phase. The largest gain was 0.09 J/m², or 8% of their mean surface energy.", "The records give the forms so found, but a film with no such start may have missed as much.", "With hydrogen on the faces, the levels depend on which of several nearly tied arrangements is lowest. In 33 of our first 94 watered films with several forms, those within 0.1 eV of each other differed by over 0.5 eV in the vacuum's step, and by up to 1.9 eV, or 30% of an ionisation energy.", "In PBEsol, Quantum ESPRESSO's energies for each area differ from VASP's by 1.1% on average, in 82 of our bare films.", "On average over the 348 of our bare HfO2 films that had both, one-shot HSE06 differs from self-consistent HSE06 by 0.3% in the energy for each area, +0.05 eV (+0.6%) in the ionisation energy and +0.13 eV (+2.5%) in the gap.", "Another code, our DFT code, with its own PAW files, puts the polar, antipolar and tetragonal crystals' r²SCAN+rVV10 energies over the monoclinic's within 2.1 meV per cation of VASP's, and within 3.5%."], "doubts": ["Some of these results are doubtful; see the notes after them."], "thickness_at_the_crystal's_density_nm": 1.36, "r²SCAN+rVV10_phase": "Of the 84 bonds that its middle has as cut, it has broken 0, and it has made 0 new. As vectors they lie 0.08 Å from the crystal's. The coordination there is 6.7. So it keeps its phase.", "energies": {"about": "The film's energy over that of its crystal and the gases, for the area of its two faces, so it's their mean. The cell takes up 6 H2O, as free molecules at 0 K.", "surface_energy_J_per_m2": {"r²SCAN+rVV10": -0.048, "r²SCAN": -0.122, "PBEsol": -0.144, "LDA": -0.37, "one-shot HSE06": -0.036}, "the_compound's_usual_phase": "monoclinic (P2₁/c)", "the_film's_energy_over_that_phase's_crystal_and_the_gases_meV_per_cation": {"r²SCAN+rVV10": 95.4, "r²SCAN": 88.0, "PBEsol": 71.4, "LDA": -11.2, "one-shot HSE06": 125.2}, "its_own_crystal's_part_of_that_meV_per_cation": {"r²SCAN+rVV10": 109.9, "r²SCAN": 125.0, "PBEsol": 115.1, "LDA": 101.0, "one-shot HSE06": 136.2}, "coverage": "7.72 × (H2O taken up) per nm²", "energy_of_the_change_from_the_bare_film_eV": {"for": "each (H2O taken up)", "r²SCAN+rVV10": -1.817, "r²SCAN": -1.675, "PBEsol": -1.6, "LDA": -1.967, "one-shot HSE06": -1.497, "methods_agree_on_the_sign": "yes"}}, "r²SCAN+rVV10_stress": {"about": "The film's stress beyond its crystal's, as the mean of its two faces. It's positive where a face would shrink, and x is along the cell's first axis.", "surface_stress_N_per_m": {"xx": -0.22, "yy": 2.27, "xy": -0.02}}, "r²SCAN+rVV10_polarisation": {"cations'_mean_shift_against_the_anions_along_x_y_and_the_normal_A": {"in_the_crystal": [0.0, 0.314, 0.0], "in_the_film's_middle": [0.001, 0.31, 0.0]}, "about_that_shift": "The film's is the crystal's, plus the mean change in each middle cation's offset from the centre of the 8 anions that are its nearest in the unstrained crystal.", "that_shift_in_the_middle_along_the_crystal's_as_percent_of_it": 99}, "levels_eV": {"the_top's_vacuum_over_the_bottom's": {"r²SCAN+rVV10": 0.0, "r²SCAN": 0.0, "PBEsol": 0.0, "LDA": 0.0}, "about_the_edges": "Against the vacuum beside each face. The film's own edges are its last filled and first empty levels, wherever in the film they lie. The crystal's edges are those of the bulk, placed by the mean potential at the middle layers' cations, so they leave out surface states and confinement.", "the_film's_own_edges": {"r²SCAN+rVV10": {"top": {"ionisation_energy": 6.07, "electron_affinity": 1.57}, "bottom": {"ionisation_energy": 6.08, "electron_affinity": 1.57}, "gap": 4.51}, "one-shot HSE06": {"top": {"ionisation_energy": 6.82, "electron_affinity": 1.08}, "bottom": {"ionisation_energy": 6.82, "electron_affinity": 1.09}, "gap": 5.73}}, "the_crystal's_edges": {"r²SCAN+rVV10": {"top": {"ionisation_energy": 5.98, "electron_affinity": 1.7}, "bottom": {"ionisation_energy": 5.98, "electron_affinity": 1.71}, "gap": 4.27}, "one-shot HSE06": {"top": {"ionisation_energy": 6.73, "electron_affinity": 1.23}, "bottom": {"ionisation_energy": 6.74, "electron_affinity": 1.23}, "gap": 5.51}}, "change_in_the_crystal's_ionisation_energy_from_the_bare_film_as_the_faces'_mean": {"r²SCAN+rVV10": 0.23, "one-shot HSE06": 0.23, "methods_agree_on_the_sign": "yes"}}, "r²SCAN+rVV10_structure": {"about": "Coordinations are Hoppe's effective ones, with their weighted bond lengths. An anion's charge is Bader's, with its hydrogens'. A face's anions are those down to 1.2 Å under its outer layer of cations.", "space_group_within_0.05_A": "P1", "its_cut_leaves_two_like_faces": true, "the_crystal": {"coordination": 6.7, "bond_A": 2.128, "bader_charge_e": 2.66, "anions": ["4 O on 3 cations at 2.09 Å, -1.31 e", "4 O on 4 cations at 2.19 Å, -1.34 e"]}, "layers_of_cations_from_the_top": {"coordination": [6.2, 6.8, 6.7, 6.7, 6.7, 6.7, 6.8, 6.2], "bond_A": [2.11, 2.134, 2.13, 2.128, 2.128, 2.131, 2.134, 2.11], "bader_charge_e": [2.67, 2.67, 2.66, 2.66, 2.66, 2.66, 2.67, 2.67]}, "spacings_between_them_A": [1.637, 1.731, 1.689, 1.72, 1.688, 1.732, 1.636], "their_changes_from_the_crystal's_percent": [-3.9, 1.6, -0.8, 1.0, -0.9, 1.7, -3.9], "each_face's_anions_and_any_foreign_ones_inside": {"top": ["2 O on 3 cations at 2.10 Å, -1.31 e", "2 OH on 1 cation at 2.05 Å, -0.69 e", "2 OH on 2 cations at 2.20 Å, -0.69 e", "1 OH2 on 1 cation at 2.34 Å, -0.01 e"], "bottom": ["2 O on 3 cations at 2.10 Å, -1.31 e", "2 OH on 1 cation at 2.05 Å, -0.69 e", "2 OH on 2 cations at 2.20 Å, -0.69 e", "1 OH2 on 1 cation at 2.34 Å, -0.01 e"]}, "cell_A": [[5.131, 0.0, 0.0], [0.0, 7.575, 0.0], [0.0, 0.0, 31.1]], "fractional_positions": {"H": "0.7660 0.7007 0.7746; 0.4760 0.1853 0.7694; 0.8570 0.0507 0.7543; 0.1993 0.2093 0.7466; 0.1502 0.4654 0.7206; 0.1339 0.9375 0.7183; 0.8652 0.6866 0.2815; 0.8497 0.2157 0.2795; 0.8010 0.9595 0.2533; 0.1431 0.8009 0.2457; 0.5241 0.9359 0.2305; 0.2353 0.4501 0.2254", "O": "0.7268 0.7863 0.7529; 0.3919 0.2463 0.7461; 0.9095 0.1685 0.7452; 0.0219 0.4722 0.6979; 0.0932 0.8837 0.6911; 0.5303 0.5106 0.6889; 0.5778 0.0022 0.6837; 0.9466 0.2036 0.6416; 0.4449 0.2617 0.6370; 0.9278 0.6763 0.6340; 0.4392 0.7550 0.6331; 0.0573 0.9464 0.5835; 0.5491 0.0140 0.5829; 0.5573 0.5062 0.5813; 0.0742 0.4264 0.5813; 0.4459 0.7618 0.5280; 0.9357 0.6871 0.5275; 0.9279 0.1825 0.5270; 0.4454 0.2598 0.5267; 0.0724 0.9333 0.4729; 0.5534 0.0083 0.4728; 0.0638 0.4365 0.4726; 0.5545 0.5133 0.4724; 0.4424 0.2569 0.4187; 0.9258 0.1759 0.4186; 0.4510 0.7633 0.4170; 0.9426 0.6968 0.4167; 0.5607 0.5049 0.3669; 0.0717 0.4273 0.3661; 0.5550 0.0116 0.3631; 0.0535 0.9526 0.3583; 0.4227 0.7521 0.3162; 0.4695 0.2604 0.3112; 0.9068 0.6334 0.3088; 0.9782 0.2225 0.3021; 0.0909 0.9188 0.2548; 0.6084 0.9966 0.2539; 0.2740 0.5358 0.2471", "Hf": "0.7081 0.2643 0.6921; 0.7232 0.7506 0.6884; 0.2546 0.5130 0.6378; 0.2715 0.0135 0.6374; 0.7448 0.2626 0.5830; 0.7323 0.7651 0.5810; 0.2603 0.0153 0.5277; 0.2652 0.5131 0.5276; 0.7332 0.2623 0.4725; 0.7419 0.7659 0.4721; 0.2675 0.5150 0.4191; 0.2562 0.0128 0.4170; 0.7285 0.7633 0.3625; 0.7457 0.2629 0.3623; 0.2769 0.5006 0.3116; 0.2918 0.0141 0.3079"}}, "notes_on_the_results": {"doubts": ["The bare film that its change counts from is only metastable, 0.07 J/m² over one that has left the phase, in r²SCAN+rVV10."]}, "run_times": ["a crystal's r²SCAN+rVV10 relaxation in VASP, with steps from PET-MAD (12 atoms): 437 s on 8 vCPUs (AMD EPYC).", "a search of the faces with the learned potential PET-MAD, 8 runs (48 to 66 atoms): 175 to 566 s each on 16 vCPUs (AMD EPYC, Intel Xeon).", "a film's r²SCAN+rVV10 relaxation in VASP, with steps from PET-MAD, 10 runs (48 to 66 atoms): 389 to 2,131 s each on 16 vCPUs (AMD EPYC, Intel Xeon).", "relaxations with the learned potential PET-MAD, 3 runs (48 to 66 atoms): 56 to 84 s each on 8 vCPUs (AMD EPYC, Intel Xeon).", "a film's single points in VASP, in r²SCAN+rVV10, r²SCAN, PBEsol and the LDA, with Bader's charges by critic2, 2 runs (48 to 66 atoms): 534 to 1,089 s each on 16 vCPUs (AMD EPYC).", "a film's one-shot HSE06 single point in VASP, after one in r²SCAN+rVV10, 2 runs (48 to 66 atoms): 617 to 978 s each on 16 vCPUs (AMD EPYC).", "a crystal's single points in VASP, in r²SCAN+rVV10, r²SCAN, PBEsol and the LDA, with Bader's charges by critic2, 2 runs (12 atoms): 190 to 302 s each on 8 vCPUs (AMD EPYC).", "a crystal's one-shot HSE06 single point in VASP, after one in r²SCAN+rVV10, 3 runs (12 atoms): 135 to 163 s each on 8 vCPUs (AMD EPYC).", "a crystal's r²SCAN+rVV10 relaxation in VASP, with steps from PET-MAD (12 atoms): 473 s on 16 vCPUs (AMD EPYC).", "a crystal's single points in VASP, in r²SCAN+rVV10, r²SCAN, PBEsol and the LDA, with Bader's charges by critic2 (12 atoms): 176 s on 16 vCPUs (AMD EPYC).", "a film's HSE06 single point in VASP, after one in r²SCAN+rVV10 (48 atoms): 3,981 s on 32 vCPUs (AMD EPYC).", "a crystal's HSE06 single point in VASP, after one in r²SCAN+rVV10 (12 atoms): 1,035 s on 32 vCPUs (AMD EPYC).", "a molecule's r²SCAN+rVV10 relaxation in VASP, and its single points in the other functionals (3 atoms): 457 s on 16 vCPUs (AMD EPYC)."]}